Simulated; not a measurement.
{"formula": "TaCo2Pd", "space_group": "P4/mmm", "property": "orbital make-up of the electronic states", "method": {"name": "r²SCAN, with Löwdin's projections of the states", "program": "our DFT code", "known_error": "In our tests on 61 crystals, our DFT code and VASP agreed within 0.05 eV on a centre and 1 point on a share nine times in ten, but another choice of orbitals often changes a share by 10 to 60% of itself, and typically moves a centre by 0.1 eV, or by 0.3 for an early metal's d and 0.7 for a metal's p."}, "notes": ["Our DFT code projects the states on free atoms' orbitals, made orthogonal by Löwdin's method, and our own script averages over energy, so counts and shares are approximate.", "A shell's centre is the mean energy of the middle 80% of its filled states, over all its element's atoms, and its marks are the means around their 10% and 90% points. Its count includes its share of the bonds, so a formally empty shell has one too.", "Energies are from the Fermi level, and states are counted down to −12 eV, or −17 for Ta 5d. A shell may have gaps between its marks, so its centre is a mean and needn't be a level. Weight in a distant band can pull a mark far out, and the centre too.", "Densities of states are of both spins, and are converged to about 5%, except beside narrow peaks and in dips. Those at the Fermi level are averaged over about 0.1 eV, so beside a steep edge they take in its tail.", "The rest of the states lies in shells that aren't named, such as most elements' outer s, or in no orbital, as between the atoms. Most metals' empty p shells aren't projected on, so their neighbours' counts and shares take in part of that weight.", "These states are calculated without spin–orbit coupling, which would split Ta 5d.", "The remaining notes are on the crystal's structure and ground state.", "r²SCAN puts the magnetic metals Cr, Fe and Co too low in energy beside many of their compounds, so one that has been made can seem unstable, most of all where that element is among its competing phases.", "r²SCAN can give a metal moments that are too large, or that the real one lacks, and can choose the wrong order."], "values": {"filled_shells": {"Ta 5d": {"electrons_per_atom": 4.0, "centre_eV": -3.57, "lower_mark_eV": -5.9, "upper_mark_eV": -1.4}, "Co 3d": {"electrons_per_atom": 7.9, "centre_eV": -2.11, "lower_mark_eV": -4.3, "upper_mark_eV": -0.9}, "Pd 4d": {"electrons_per_atom": 9.1, "centre_eV": -4.56, "lower_mark_eV": -6.0, "upper_mark_eV": -2.0}}, "states_at_the_fermi_level_per_eV_per_atom": 0.25, "mean_states_per_eV_per_atom_in_ranges_from_the_fermi_level": {"−1.5 to 0 eV": 1.05, "−0.3 to 0 eV": 0.24, "0 to 0.3 eV": 0.32, "0 to 1.5 eV": 1.06}, "shares_at_the_fermi_level_percent": {"Co 3d": 72, "Ta 5d": 11, "Pd 4d": 9, "the rest": 9}, "states_at_the_fermi_level_per_eV_per_atom_of_its_element": {"Ta 5d": 0.1, "Co 3d": 0.35, "Pd 4d": 0.087}}, "structure": {"cell": {"a": 3.807, "c": 3.58}, "sites": [["Ta", "1a", 0, 0, 0], ["Co", "2e", 0, 0.5, 0.5], ["Pd", "1c", 0.5, 0.5, 0]], "relaxed_in": "r²SCAN", "starting_structure": "a calculated one from the Alexandria database"}, "ground_state": {"method": "r²SCAN", "program": "our DFT code", "energy_above_hull_meV_per_atom": 87, "magnetic_order": "ferromagnetic"}, "notes_on_the_results": {"notes": ["Within 1.5 eV of the Fermi level the density of states, per eV and atom and averaged over about 0.1 eV, is highest (2.03) at −1.25 eV. Within 1.5 eV of the Fermi level it is lowest (0.24) at −0.10 eV."]}, "run_times": {"this_property": ["Our DFT code, r²SCAN single point with density of states (4 atoms, 810 k-points, 5,202-point k-mesh for the density of states, spin-polarised): 75 s on 4 vCPUs (Intel Xeon)."]}}